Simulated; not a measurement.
{"formula": "NaMgAs", "space_group": "P4/nmm", "property": "Seebeck coefficient against doping and temperature", "of": {"carriers": "holes"}, "method": {"name": "Boltzmann equation at a constant relaxation time, on HSE06's bands with spin–orbit coupling, as our own script fitted them to its levels and r²SCAN's", "program": "The DFT code and BoltzTraP2 26.3.1", "known_error": "In our only tests with gaps over 1 eV in r²SCAN, on three oxides and TiCoSb, whose gaps reach 2.2 eV, it fell short of all 14 measured coefficients, typically by a third."}, "notes": ["BoltzTraP2 interpolated the bands from 178 k-points that symmetry leaves distinct, and misses further points near the edges by about 1 meV.", "Each mass is that of one parabolic band with as many holes and the same conductivity or Seebeck coefficient.", "The values without an axis are for grains of all orientations side by side.", "While one sign of carrier conducts, the coefficient depends on how the relaxation time changes with energy, and not on its length. The second set of values has scattering in proportion to the density of states, which in doped crystals missed measurements by more, nearly always falling short, and sometimes had the wrong sign.", "The highest power factor is sought among the dopings of 10¹⁷ to 10²¹ per cm³ that give the coefficient the carriers' own sign, and leave the Fermi level within 0.5 eV of the gap.", "Doping only moves the Fermi level in the static crystal's bands, which is crude at 10²¹ per cm³. Phonon drag and polarons are left out, and whether the crystal can be so doped or so heated isn't calculated.", "The remaining notes are on the crystal's structure and ground state.", "The gap in r²SCAN is typically 20 to 30% too narrow, by our tests."], "caution": "Some of these results are doubtful; see the notes after them.", "values": {"net_doping_per_cm3": [1e+18, 1e+19, 1e+20, 1e+21], "seebeck_coefficient_microvolt_per_K": {"300 K": [528, 341, 193, 69], "600 K": [674, 477, 286, 118], "900 K": [733, 535, 339, 156]}, "seebeck_coefficient_with_scattering_by_density_of_states_microvolt_per_K": {"300 K": [369, 182, 65, 31], "600 K": [534, 338, 166, 64], "900 K": [624, 427, 239, 94]}, "seebeck_coefficient_by_axis_microvolt_per_K": {"a": {"300 K": [527, 340, 194, 72], "600 K": [677, 479, 289, 121], "900 K": [735, 537, 341, 157]}, "c": {"300 K": [536, 346, 181, 35], "600 K": [646, 448, 255, 83], "900 K": [706, 508, 312, 139]}}, "conductivity_over_relaxation_time_1e18_per_ohm_m_s": {"300 K": [0.043, 0.41, 3.7, 30], "600 K": [0.033, 0.33, 3.2, 27], "900 K": [0.028, 0.28, 2.8, 24]}, "conductivity_over_relaxation_time_by_axis_1e18_per_ohm_m_s": {"a": {"300 K": [0.058, 0.56, 5.0, 42], "600 K": [0.046, 0.46, 4.4, 39], "900 K": [0.039, 0.39, 3.9, 34]}, "c": {"300 K": [0.012, 0.12, 1.1, 6.3], "600 K": [0.0083, 0.082, 0.78, 5.1], "900 K": [0.0061, 0.061, 0.59, 4.4]}}, "undoped_seebeck_coefficient_microvolt_per_K": {"900 K": -639}, "undoped_seebeck_coefficient_with_scattering_by_density_of_states_microvolt_per_K": {"900 K": -923}, "undoped_seebeck_coefficient_by_axis_microvolt_per_K": {"a": {"900 K": -588}, "c": {"900 K": -860}}, "undoped_conductivity_over_relaxation_time_1e18_per_ohm_m_s": {"900 K": 0.00018}, "undoped_conductivity_over_relaxation_time_by_axis_1e18_per_ohm_m_s": {"a": {"900 K": 0.00022}, "c": {"900 K": 0.0001}}, "undoped_carriers_of_each_sign_per_cm3": {"900 K": 1000000000000000.0}, "fermi_level_below_the_valence_band_top_eV": {"300 K": [-0.08, -0.01, 0.06, 0.19], "600 K": [-0.24, -0.12, 0.0, 0.17], "900 K": [-0.44, -0.26, -0.08, 0.14]}, "conductivity_mass_in_electron_masses": {"300 K": [0.66, 0.68, 0.77, 0.93], "600 K": [0.85, 0.85, 0.88, 1.0], "900 K": [1.0, 1.0, 1.0, 1.2]}, "seebeck_mass_in_electron_masses": {"300 K": [1.3, 1.4, 1.9, 2.4], "600 K": [2.0, 2.0, 2.1, 2.2], "900 K": [2.1, 2.1, 2.1, 2.2]}, "highest_power_factor_over_relaxation_time_1e10_W_per_m_K2_s": {"300 K": 17, "600 K": 41, "900 K": 60}, "doping_at_that_power_factor_per_cm3": {"300 K": 3e+20, "600 K": 6e+20, "900 K": 9e+20}, "seebeck_coefficient_at_that_power_factor_microvolt_per_K": {"300 K": 121, "600 K": 155, "900 K": 167}, "gap_of_these_bands_eV": 1.68}, "structure": {"origin_choice": 2, "cell": {"a": 4.393, "c": 7.111}, "sites": [["Na", "2c", 0.25, 0.25, 0.3674], ["Mg", "2a", 0.75, 0.25, 0], ["As", "2c", 0.25, 0.25, 0.7843]], "relaxed_in": "r²SCAN", "starting_structure": "a measured one from the Crystallography Open Database"}, "ground_state": {"method": "r²SCAN", "program": "dft", "energy_above_hull_meV_per_atom": 0, "magnetic_order": "none"}, "notes_on_the_results": {"notes": ["The bands are r²SCAN's, corrected by a fit to HSE06's own levels at 42 k-points. Near the edges the fit misses a point that is left out of it by about 1 meV, on average.", "The bands have a gap of 1.68 eV, against a gap of 1.61 eV in r²SCAN with spin–orbit coupling.", "Within 0.3 eV of their top, the valence bands have maxima at Γ (one valley) and at Γ (one valley, 0.16 eV lower).", "The undoped values hang on the gap, and the coefficient above all on the assumption that electrons and holes have the same relaxation time. At 900 K they hold only for a perfect crystal, since a real one's defects can outnumber so few carriers. At 900 K the coefficient can be tens of μV/K off, since the sums count no state over 18 kT from the Fermi level. At 300 and 600 K the gap is too wide for the sums to give them."]}, "run_times": {"this_property": ["r²SCAN+SOC single point with band energies, 3 runs (6 atoms, 64 k-points): from 7 s (bands at 40 k-points) to 7 s (bands at 67 k-points) on 16 vCPUs (AMD EPYC), summing to 21 s.", "r²SCAN+SOC single point with band energies, 2 runs (6 atoms, 64 k-points): 7 s (bands at 12 k-points) and 15 s (bands at 20 k-points) on 4 vCPUs (AMD EPYC).", "Gaussian-process model of a hybrid's correction to the bands, 3 runs: 1 to 3 s each on 4 vCPUs, summing to 5 s.", "HSE06+SOC single point with band energies, 2 runs (6 atoms, 75 k-points, light settings): 35 s (bands at 18 k-points) and 54 s (bands at 12 k-points) on 16 vCPUs (AMD EPYC).", "BoltzTraP2, band interpolation and Boltzmann transport (6 atoms, 6 bands, 178 irreducible k-points): 9 s on 4 vCPUs (Intel Xeon).", "BoltzTraP2, band interpolation and search for valleys (6 atoms, 6 bands, 178 irreducible k-points): 8 s on 4 vCPUs (Intel Xeon).", "Together these used 32 vCPU-minutes."]}}